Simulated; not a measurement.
{"formula": "HfTiCuAu", "space_group": "P4mm", "property": "plasma frequency and Fermi velocity", "method": {"name": "r²SCAN", "program": "The DFT code and BoltzTraP2 26.3.1", "known_error": "In our tests on 28 metals, its plasma frequencies missed the measured ones by 13% in the median and were mostly too high, most of all in the magnets Fe and FeSn, at 1.7 and 2.6 times the measured."}, "notes": ["BoltzTraP2 interpolated the bands from 288 irreducible k-points. The sums over the Fermi surface are at 300 K, without spin–orbit coupling. The plasma frequency is Drude's, unscreened. All electrons are taken to have one mean free path λ, which isn't calculated. Correlations that make electrons heavier are left out."], "structure": {"cell": {"a": 3.299, "c": 6.146}, "sites": [["Hf", "1a", 0, 0, 0], ["Ti", "1b", 0.5, 0.5, 0.2922], ["Cu", "1b", 0.5, 0.5, 0.7603], ["Au", "1a", 0, 0, 0.5266]], "relaxed_in": "r²SCAN", "starting_structure": "a calculated one from the Alexandria database"}, "values": {"plasma_frequency_eV": 4.2, "rms_fermi_velocity_1e5_m_per_s": 4.5, "resistivity_times_mean_free_path_1e-16_ohm_m2": 13.3, "lowest_plasma_frequency_eV": 3.48, "highest_plasma_frequency_eV": 4.52, "resistivity_times_mean_free_path_along_best_axis_1e-16_ohm_m2": 11.4, "resistivity_times_mean_free_path_along_worst_axis_1e-16_ohm_m2": 19.7}, "ground_state": {"method": "r²SCAN", "program": "dft", "energy_above_hull_meV_per_atom": 42, "magnetic_order": "none"}, "notes_on_the_results": {"notes": ["The plasma frequency is 4.52 eV in the ab plane and 3.48 along c, with a root mean square of 4.20. On their own k-mesh, these sums have 0.56 states per eV and atom at the Fermi level.", "The resistivity times λ is 11.4 × 10⁻¹⁶ Ω m² in the ab plane and 19.7 along c, with a harmonic mean of 13.3."]}, "run_times": {"this_property": ["r²SCAN single point with band energies, 3 runs (4 atoms, 648 k-points): from 18 s (bands at 108 k-points) to 36 s (bands at 320 k-points) on 4 vCPUs (Intel Xeon), summing to 75 s.", "BoltzTraP2, band interpolation and Boltzmann transport, 2 runs (4 atoms, 2 bands): 4 s (288 irreducible k-points) and 5 s (108 irreducible k-points) on 4 vCPUs (Intel Xeon).", "Together these used 5.6 vCPU-minutes."]}}